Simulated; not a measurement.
{"what": "the C 1s and O 1s XPS lines at a defect", "defect": "interstitial C", "place": "1.0 Å into the amorphous SiO₂ from interface 1, 4H-SiC(1-100) under SiO₂", "stack": "SiO₂ on 4H-SiC(1-100)", "series": ["XPS lines: interstitial C in a stack of SiO₂ on 4H-SiC(1-100), by its depth at interface 1, 4H-SiC(1-100) under SiO₂"], "model": "The clean cell has 265 atoms and is 12.3 × 10.1 Å in the plane. It repeats 13 Å of 4H-SiC and 12 Å of amorphous SiO₂, with no vacuum. In the plane the 4H-SiC has r²SCAN's lattice constant (a = 3.078 Å). The film is one small, fully bonded network of about 2.2 g/cm³, which stands in for the glass. Interface 1 has seven Si–O, four C–Si and three C–O bonds to the film. Interface 2 has seven Si–O, five C–Si and two C–O bonds to the film. The cell is one of 48 networks that were annealed by switching bonds under a model of springs, with four H atoms on chosen sorts of site. The learned potential PET-MAD relaxed the lowest, and r²SCAN chose among eight for a low energy, a clean gap, a small field in the channel and a usual density. The cell was aged until 47 anneals and pushes with PET-MAD proposed nothing that r²SCAN put 0.01 eV lower. r²SCAN then relaxed its atoms and its period. A real interface has many local structures, and this is only one.", "method": "XPS binding energies by ΔSCF in VASP 6.6.1, with plane waves to 420 eV and PAW potentials, in the screened hybrid HSE06, the meta-GGA r²SCAN and the GGA PBEsol, each self-consistent. A binding energy is the total energy with one core electron taken from one atom, less the ground state's, with the atoms held. The valence electrons relax about the hole. The hole is spherical and has no spin, and the other core electrons are frozen, so there are no multiplets, spin–orbit splittings, satellites or widths. The structures were relaxed beforehand in our DFT code's HSE06. The runs have the one k-point (¼, ¼, ¼). The electron leaves the cell, and the hole's periodic images are removed by this study's own solution of Komsa and Pasquarello's model, with the layers' calculated optical permittivities. That leaves a lone hole at its nearest interface, with the thick layer on each side going on for ever, and with any layer of under 8.5 Å between them as it is. No layer has free carriers. The defect has the lowest form that a search found near its site, from starts that were built by rule or proposed by learned potentials. It's named as it was built, and its bonds show what it became. Only a few of the added and near atoms have a hole. Most near ones were picked for a bond to an added atom or for the largest change of their potential in our DFT code, so they aren't typical. Each charge has the spin that a search for lower electronic states found in our DFT code, and keeps it with the hole. Of the charges that stayed at the defect, those given are up to three that HSE06 has lowest as the Fermi level crosses the gap of 4H-SiC, with the one at its top, and the neutral one of a bare O vacancy. None under −4 was tried, and those over +4 only for some impurities and added protons. The defect's own images are removed by that model too, with static permittivities, and its cell is lined up with the clean stack at the far atoms. The PAW files are C, H, O and Si_GW. VASP's warning from BRMIX comes once, as a charged cell's run starts from neutral atoms' densities, and is harmless there. Where mixing didn't settle, a run went on by direct minimisation, and any error from FEXCP is that first try's.", "known_errors": "Against measurements, this study's HSE06 values (r²SCAN's at metals) were off on average by 0.32 eV (28.4%) in 55 shifts of atoms at interfaces or defects (with the right sign in 50 of the 51 of 0.3 eV or more), 0.33 eV (12.1%) in 16 shifts between layers (with the right sign in 16 of the 16 of 0.3 eV or more) and 0.42 eV (42% of a typical shift of 1 eV) in 38 lines counted from another element's or from a metal's Fermi level. Our marks are 25% with nine right signs in ten for each of the first two groups, and 0.5 eV for the third. By those, the first misses. Without GeO₂'s values, whose miss led us to change Ge's PAW file, the first group was 0.29 eV (26.6%) off, and the first misses. 49 more measured values have no calculated one. A measured peak's assignment to a bonding is itself often inferred, and some were measured on another shell, as Ga's and Ge's 3d. Of the shifts in the first two groups, O's 12 were 0.50 eV (32.1%) off. As a test of the frozen core, HSE06's shifts between gas molecules were set against all-electron ΔSCF in PySCF: C 1s was, on average over 6 shifts, 0.09 eV (2%) off, mostly too large; O 1s was, on average over 15 shifts, 0.02 eV (1%) off. In r²SCAN, a cell of twice the area moved six shifts in three clean stacks by up to 0.04 eV (4% of a shift of 1 eV), and a 4 × 4 mesh of k-points by up to 0.01. A shift between two layers includes this model's interface dipole. Its error can only be judged from the band offsets, which have the functional's own error too. Over this study's defects the size checks average 0.02, 0.03 and 0.07 eV at charges 0, ±1 and ±2 (about 9, 3 and 6% of the initial-state changes), though far-reaching forms have none. At ±3 and ±4, where few have one, the correction for the defect's images averages 0.4 eV (25%). No higher charge has one, so those are the least sure. ", "notes": ["With the defect in charge +1, O200 lies 1.5 Å from its own site in the clean stack; 4 bonds beyond the defect's own atoms have formed or broken, so the changes include a rearrangement of the stack.", "With the defect in charge 0, O200 lies 1.5 Å from its own site in the clean stack; 4 bonds beyond the defect's own atoms have formed or broken, so the changes include a rearrangement of the stack.", "With the defect in charge −1, O200 lies 1.6 Å from its own site in the clean stack; 4 bonds beyond the defect's own atoms have formed or broken, so the changes include a rearrangement of the stack.", "An unpaired electron splits the lines of the atoms that it lies on, and the values are of the mean.", "No value is given where it wasn't run, as r²SCAN's hole had drawn electrons into an empty level. That is so in HSE06 for C266 in charge +1 and C266 in charge −1.", "No value is given where the hole pulls an empty level under the filled ones, and draws electrons into it, which sudden photoemission need not do. That is so in r²SCAN and PBEsol for C266 in charge +1, O200 in charge +1, C266 in charge 0, O200 in charge 0 and C266 in charge −1.", "No value is given where a run didn't converge or gave no result. That is so in HSE06 for C266 in charge 0."], "conventions": "A shift is positive where the binding energy is higher, and counts from a layer's mean line in the clean stack: C 1s from that of the 4H-SiC and O 1s from that of the amorphous SiO₂. A mean line is that of the layer's regular inner atoms, with their mean initial state and the mean screening of up to three of them. A shift's initial-state part is that of the core's Kohn–Sham level in the ground state, and its final-state part is the rest, which comes from how the hole is screened. Each binding energy is calculated as a difference from the same line in a gas, and put on an absolute scale by the measured C 1s at 290.91 eV in CH₄ (as given in Huang, J. Chem. Theory Comput., 20, 7990, 2024) and O 1s at 539.9 eV in H₂O (as given in Huang, J. Chem. Theory Comput., 20, 7990, 2024). A shift uses no measured value. The valence edge of 4H-SiC is its bulk's, at the layer's middle in the clean stack, in each functional's own bands, and a crystal's includes spin–orbit coupling. Its distance from this cell's last filled level is our DFT code's, with r²SCAN's for PBEsol. A measurement from the Fermi level is higher by that level's height over the edge. An IAO charge is an atom's charge in our DFT code's intrinsic atomic orbitals, in HSE06, without the hole. Atoms keep their numbers in the clean stack. A depth counts from the plane that divides two layers, which an interface's own atoms can lie on either side of. Both interfaces are 4H-SiC(1-100) under SiO₂. Added atoms follow the last. A change is an atom's binding energy with the defect, less its own in the clean stack. Places in Å count from the defect's centre, with z across the layers.", "mean_lines_of_the_clean_stack": [{"line": "C 1s", "layer": "4H-SiC", "inner_atoms": 40, "of_which_a_hole_counts_in_the_mean": 1, "shift_eV": "the zero", "C 1s binding energy from the valence edge of 4H-SiC, eV": {"HSE06": 281.51, "r²SCAN": 281.82, "PBEsol": 282.28}, "standard_deviation_of_their_initial_state_shifts_in_PBEsol_eV": 0.06, "slope_of_the_layer's_initial_state_shifts_along_z_in_PBEsol_eV_per_nm": 0.02, "part of the line that is screening by the other layers, in the continuum model, eV": 0.04}, {"line": "O 1s", "layer": "amorphous SiO₂", "inner_atoms": 36, "of_which_a_hole_counts_in_the_mean": 3, "shift_eV": "the zero", "O 1s binding energy from the valence edge of 4H-SiC, eV": {"HSE06": 530.67, "r²SCAN": 531.18, "PBEsol": 531.44}, "standard_deviation_of_their_initial_state_shifts_in_PBEsol_eV": 0.18, "slope_of_the_layer's_initial_state_shifts_along_z_in_PBEsol_eV_per_nm": 0.3, "part of the line that is screening by the other layers, in the continuum model, eV": -0.16}], "the_same_atoms_in_the_clean_stack": [{"atom": "O200", "place": "1.0 Å into the amorphous SiO₂ from interface 1", "bonds_angstrom": {"C155": 1.456, "Si180": 1.669}, "bond_angles_degrees": [119], "iao_charge": -0.66, "O 1s shift, eV": {"HSE06": -0.56, "r²SCAN": -0.59, "PBEsol": -0.55}, "parts_of_PBEsol's_shift_eV": {"initial_state": 0.45, "final_state": -1.0}}, {"atom": "C155", "place": "0.2 Å into the 4H-SiC from interface 1", "bonds_angstrom": {"O200": 1.456, "Si141": 1.878, "Si153": 1.907, "Si137": 1.916}, "iao_charge": -0.59, "C 1s shift, eV": {"HSE06": 1.59, "r²SCAN": 1.6, "PBEsol": 1.54}, "parts_of_PBEsol's_shift_eV": {"initial_state": 1.23, "final_state": 0.31}}], "with_the_defect": [{"charge": "+1", "net_spin_moment_mu_B": 1, "hirshfeld_spins_in_dft's_HSE06": {"C159": 0.58}, "Fermi levels at which our DFT code's HSE06 has it lowest of the charges that stayed at the defect, in eV over the valence edge of 4H-SiC where that layer comes nearest, in a gap of 3.13 eV": [0.0, 1.5], "place": "1.1 Å into the amorphous SiO₂ from interface 1", "new_bonds_angstrom": {"C155–C266": 1.34, "Si180–O225": 1.63, "O200–C266": 1.13}, "broken_bonds_angstrom": {"C155–O200": 2.46, "C159–O225": 2.53, "Si180–O200": 3.82}, "atoms_with_a_hole": [{"atom": "C266", "which": "added", "place": "1.1 Å into the amorphous SiO₂ from interface 1", "bonds_angstrom": {"O200": 1.132, "C155": 1.337}, "bond_angles_degrees": [174], "iao_charge": 0.56}, {"atom": "O200", "which": "bonded to the added C", "place": "2.2 Å into the amorphous SiO₂ from interface 1", "bonds_angstrom": {"C266": 1.132}, "iao_charge": -0.18, "O 1s shift, eV": {"HSE06": 2.63}, "change_eV": {"HSE06": 3.2}}, {"atom": "C155", "which": "bonded to the added C", "place": "0.2 Å into the 4H-SiC from interface 1", "bonds_angstrom": {"C266": 1.337, "Si141": 1.96, "Si137": 1.98, "Si153": 1.986}, "iao_charge": -0.8, "C 1s shift, eV": {"HSE06": 2.84, "r²SCAN": 2.88, "PBEsol": 2.65}, "parts_of_PBEsol's_shift_eV": {"initial_state": 2.14, "final_state": 0.51}, "change_eV": {"HSE06": 1.25, "r²SCAN": 1.28, "PBEsol": 1.12}, "parts_of_PBEsol's_change_eV": {"initial_state": 0.91, "final_state": 0.21}}], "near_atoms_angstrom": {"C266": [0.0, 0.0, 0.0], "O200": [-0.23, 0.16, 1.1], "C155": [0.16, -0.27, -1.3], "Si153": [0.19, -2.26, -1.28], "Si137": [-1.48, 0.45, -2.15], "O257": [0.33, -2.63, 0.28], "O249": [0.24, 2.79, 0.2], "Si141": [1.73, 0.43, -2.24], "H161": [-3.03, 0.18, -0.27], "O211": [2.71, -0.08, 1.41], "C160": [-2.95, -0.24, -1.28], "C138": [-1.41, 2.32, -2.04], "Si173": [-1.25, 3.16, -0.33], "Si169": [1.67, 3.03, -0.53], "C156": [3.21, -0.2, -1.38], "Si180": [3.44, 0.68, 0.2], "C143": [1.66, 2.29, -2.21]}, "PBEsol's initial-state changes of the near atoms' lines, with no hole, eV": {"O200 1s": 3.04, "C155 1s": 0.91, "Si153 2p": 1.11, "Si137 2p": 1.01, "O257 1s": 0.75, "O249 1s": 0.84, "Si141 2p": 1.1, "O211 1s": 0.6, "C160 1s": 0.62, "C138 1s": 0.64, "Si173 2p": 0.65, "Si169 2p": 0.57, "C156 1s": 0.45, "Si180 2p": 0.62, "C143 1s": 0.48}}, {"charge": "0", "net_spin_moment_mu_B": 0, "Fermi levels at which our DFT code's HSE06 has it lowest of the charges that stayed at the defect, in eV over the valence edge of 4H-SiC where that layer comes nearest, in a gap of 3.13 eV": [1.51, 2.77], "place": "1.0 Å into the amorphous SiO₂ from interface 1", "new_bonds_angstrom": {"C155–C266": 1.33, "Si180–O225": 1.61, "O200–C266": 1.13}, "broken_bonds_angstrom": {"C155–O200": 2.46, "C159–O225": 2.62, "Si180–O200": 3.83}, "atoms_with_a_hole": [{"atom": "C266", "which": "added", "place": "1.0 Å into the amorphous SiO₂ from interface 1", "bonds_angstrom": {"O200": 1.133, "C155": 1.334}, "bond_angles_degrees": [174], "iao_charge": 0.55}, {"atom": "O200", "which": "bonded to the added C", "place": "2.1 Å into the amorphous SiO₂ from interface 1", "bonds_angstrom": {"C266": 1.133}, "iao_charge": -0.19, "O 1s shift, eV": {"HSE06": 2.19}, "change_eV": {"HSE06": 2.76}}, {"atom": "C155", "which": "bonded to the added C", "place": "0.2 Å into the 4H-SiC from interface 1", "bonds_angstrom": {"C266": 1.334, "Si141": 1.965, "Si153": 1.984, "Si137": 1.99}, "iao_charge": -0.79, "C 1s shift, eV": {"HSE06": 2.38, "r²SCAN": 2.43, "PBEsol": 2.23}, "parts_of_PBEsol's_shift_eV": {"initial_state": 1.72, "final_state": 0.51}, "change_eV": {"HSE06": 0.79, "r²SCAN": 0.83, "PBEsol": 0.7}, "parts_of_PBEsol's_change_eV": {"initial_state": 0.49, "final_state": 0.21}}], "near_atoms_angstrom": {"C266": [0.0, 0.0, 0.0], "O200": [-0.26, 0.17, 1.09], "C155": [0.18, -0.27, -1.29], "Si153": [0.21, -2.26, -1.27], "Si137": [-1.47, 0.45, -2.15], "O257": [0.35, -2.64, 0.29], "O249": [0.25, 2.8, 0.21], "Si141": [1.76, 0.43, -2.22], "O211": [2.66, -0.07, 1.43], "H161": [-3.03, 0.18, -0.28], "C160": [-2.93, -0.24, -1.29], "C138": [-1.39, 2.32, -2.03], "Si173": [-1.24, 3.16, -0.33], "Si169": [1.68, 3.03, -0.52], "Si180": [3.43, 0.68, 0.22], "C156": [3.24, -0.2, -1.36], "O230": [2.81, 2.22, 0.29]}, "PBEsol's initial-state changes of the near atoms' lines, with no hole, eV": {"O200 1s": 2.56, "C155 1s": 0.49, "Si153 2p": 0.74, "Si137 2p": 0.57, "O257 1s": 0.41, "O249 1s": 0.44, "Si141 2p": 0.66, "O211 1s": 0.08, "C160 1s": 0.02, "C138 1s": 0.26, "Si173 2p": 0.33, "Si169 2p": 0.14, "Si180 2p": -0.06, "C156 1s": -0.08, "O230 1s": 0.12}}, {"charge": "−1", "net_spin_moment_mu_B": 1, "hirshfeld_spins_in_dft's_HSE06": {"C155": 0.11, "O200": 0.23, "C266": 0.47}, "Fermi levels at which our DFT code's HSE06 has it lowest of the charges that stayed at the defect, in eV over the valence edge of 4H-SiC where that layer comes nearest, in a gap of 3.13 eV": [2.77, 3.13], "place": "1.1 Å into the amorphous SiO₂ from interface 1", "new_bonds_angstrom": {"C155–C266": 1.46, "Si180–O225": 1.62, "O200–C266": 1.18}, "broken_bonds_angstrom": {"C155–O200": 2.42, "C159–O225": 2.63, "Si180–O200": 4.04}, "atoms_with_a_hole": [{"atom": "C266", "which": "added", "place": "1.1 Å into the amorphous SiO₂ from interface 1", "bonds_angstrom": {"O200": 1.182, "C155": 1.464}, "bond_angles_degrees": [132], "iao_charge": 0.27}, {"atom": "O200", "which": "bonded to the added C", "place": "2.0 Å into the amorphous SiO₂ from interface 1", "bonds_angstrom": {"C266": 1.182}, "iao_charge": -0.35, "O 1s shift, eV": {"HSE06": -0.59, "r²SCAN": -0.7, "PBEsol": -0.79}, "parts_of_PBEsol's_shift_eV": {"initial_state": 0.4, "final_state": -1.19}, "change_eV": {"HSE06": -0.03, "r²SCAN": -0.11, "PBEsol": -0.24}, "parts_of_PBEsol's_change_eV": {"initial_state": -0.05, "final_state": -0.19}}, {"atom": "C155", "which": "bonded to the added C", "place": "0.3 Å into the 4H-SiC from interface 1", "bonds_angstrom": {"C266": 1.464, "Si141": 1.894, "Si137": 1.906, "Si153": 1.907}, "iao_charge": -0.85, "C 1s shift, eV": {"HSE06": 0.4, "r²SCAN": 0.43, "PBEsol": 0.4}, "parts_of_PBEsol's_shift_eV": {"initial_state": 0.04, "final_state": 0.36}, "change_eV": {"HSE06": -1.19, "r²SCAN": -1.17, "PBEsol": -1.14}, "parts_of_PBEsol's_change_eV": {"initial_state": -1.18, "final_state": 0.04}}], "near_atoms_angstrom": {"C266": [0.0, 0.0, 0.0], "O200": [-0.76, -0.11, 0.9], "C155": [-0.05, -0.46, -1.39], "O249": [0.0, 2.69, 0.17], "Si153": [-0.04, -2.37, -1.34], "Si141": [1.47, 0.22, -2.28], "Si137": [-1.65, 0.23, -2.17], "O257": [0.12, -2.84, 0.19], "O211": [2.5, -0.29, 1.39], "Si180": [3.17, 0.48, 0.15], "Si169": [1.43, 2.84, -0.58], "H161": [-3.25, -0.02, -0.35], "O230": [2.56, 2.03, 0.24], "C156": [3.0, -0.39, -1.44], "Si173": [-1.49, 2.98, -0.4], "C138": [-1.63, 2.12, -2.09], "C143": [1.45, 2.1, -2.27]}, "PBEsol's initial-state changes of the near atoms' lines, with no hole, eV": {"O200 1s": -0.05, "C155 1s": -1.18, "O249 1s": -0.15, "Si153 2p": -0.12, "Si141 2p": -0.3, "Si137 2p": -0.29, "O257 1s": -0.28, "O211 1s": -0.49, "Si180 2p": -0.57, "Si169 2p": -0.35, "O230 1s": -0.4, "C156 1s": -0.64, "Si173 2p": -0.17, "C138 1s": -0.26, "C143 1s": -0.44}}], "agreement_of_the_functionals_on_the_changes": {"margin": 0.1, "all methods": {"on_each_atom's_sign": {"agree": 3, "disagree": 0, "too_close_to_tell": 1}, "on_each_pair's_order": {"agree": 6, "disagree": 0}}, "r²SCAN against HSE06": {"on_each_atom's_sign": {"agree": 3, "disagree": 0, "too_close_to_tell": 1}, "on_each_pair's_order": {"agree": 6, "disagree": 0}, "mean_difference": 0.0025, "mean_absolute_difference_as_percent_of_the_mean_size": 5.2, "mean_absolute_difference_in_changes_between_atoms_as_percent_of_their_mean_size": 4.5}, "PBEsol against HSE06": {"on_each_atom's_sign": {"agree": 3, "disagree": 0, "too_close_to_tell": 1}, "on_each_pair's_order": {"agree": 6, "disagree": 0}, "mean_difference": -0.095, "mean_absolute_difference_as_percent_of_the_mean_size": 14.7, "mean_absolute_difference_in_changes_between_atoms_as_percent_of_their_mean_size": 10.1}}, "median minutes for one hole on 32 CPUs, with each functional starting from the last one's orbitals": {"PBEsol": 4.6, "r²SCAN": 5.8, "HSE06": 21.2}, "run_times": ["single points of the ground state in VASP, in PBEsol, then r²SCAN, then HSE06, 4 runs (265 to 266 atoms): 2,124 to 3,693 s each on 32 vCPUs (AMD EPYC, Intel Xeon).", "single points with a core hole in VASP, in PBEsol, then r²SCAN, then HSE06, 13 runs (265 to 266 atoms): 1,045 to 8,283 s each on 32 vCPUs (AMD EPYC, Intel Xeon).", "single points with a core hole in VASP, in PBEsol, then r²SCAN, 3 runs (266 atoms): 1,380 to 1,955 s each on 32 vCPUs (AMD EPYC).", "single points with a core hole and no empty bands in VASP, from PBEsol's ground state, in PBEsol, then r²SCAN (266 atoms): 983 s on 32 vCPUs (AMD EPYC)."]}